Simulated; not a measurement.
{"film": "HfN", "face": "HfN(100)", "precursor": "HfI4", "co_reactants": ["H2", "NH3"], "about": "A calculated cycle of thermal atomic layer deposition (ALD), in growth on one face of the film itself, so it says nothing of nucleation on another material. Its values are calculated, and use a measurement only where they say so. The precursor and the process may never have been tried, and volatility wasn't calculated. * marks an adsorbed species, (g) a gas and (s) a solid. Formulas show which atoms are joined, and no multiple bonds.", "caveat": "In rev-vdW-DF2's tests of this slab with Cl, CO and an adatom, a finer k-mesh than the energies' moved an energy of adsorption by up to 0.02 eV (1.1%), a wider cell (where the site was the same) by 0.01 eV (0.6%), and more held layers by 0.07 eV (3.0%), where the percentages are of those energies' mean size. Its low work function can bring the program's warning of density in the vacuum, but 7.5 Å more vacuum moved the energies of NH₃, NH₂ and Br by at most 0.001 eV (0.1% of their binding). Vibrations are taken on a rigid slab, so by the reduced mass the stretch of a bond to one of its N, other than H's, can be a quarter or more too low.", "series": ["Thermal ALD on HfN(100) with H2 and then NH3, in which the metal's precursor changes", "Thermal ALD on HfN(100) from HfI4, in which the co-reactant changes", "Thermal ALD from HfI4 and H2 and then NH3, in which the film or its face changes"], "conditions": "HfI4 at 10 Pa for 2 s, then H2 at 100 Pa for 10 s, then NH3 at 100 Pa for 10 s, each followed by 5 s in vacuum.", "method": {"slab": "The slab was cut from the crystal at rev-vdW-DF2's lattice (a = 4.529 Å), and is 6.9 Å thick, with its lowest 50% of atoms held and Hf and N outermost. In rev-vdW-DF2 it had the lowest surface energy of 6 endings with the film's own formula, of 6 low-index faces that aren't polar, each in its smallest cell.", "dft": "Plane-wave PAW DFT in our DFT code. Each adsorbed fragment and each step was calculated alone on a slab about 11 to 14 Å wide. Learned potentials proposed poses and paths, and rev-vdW-DF2 gave the structures and the adsorbates' harmonic vibrations. r²SCAN+rVV10, optB88-vdW and RPBE are single points on those. optB88-vdW is close kin to rev-vdW-DF2, so their agreement shows little. RPBE has no dispersion, and can leave a molecule unbound on those structures, which acts as a false barrier to its landing, so its kinetics means little for bulky precursors.", "network": "The steps were listed by rule: the loss of each ligand, the scissions of small fragments, chosen transfers of H and of ligands, and the ways to volatile products. A step outside that list may be faster. A metal complex or silane that any of our cycles doses is taken only in the pose in which it lands, even where a step makes it on the face. Some have a form that is lower by 0.2 to about 2 eV, so such a step can be far too slow. On a nitride the metal can also take one NH3, or a fragment of it, which may have fewer H as ligands leave. It keeps that while its other ligands leave in one assumed order. The metal and its N then join a nitride as at a kink, bare or with one adsorbed O, or in the further run with one halogen, and nitrides can grow in every run. No N bridges two adsorbed metal atoms, and the slab's own N can be bonded to, but leaves only by way of the solid. An amine or a hydrazine gives the metal N only by breaking on the face. For crowding, species with only N, H and the metal count as a co-reactant's, whichever reactant brought their N.", "rates": "Harmonic transition-state theory, on the adsorbates' own modes less a saddle's lowest, with those under 50 cm⁻¹ raised to that, and ideal gases with their full entropy. There's no tunnelling, and equivalent paths count once. Diffusion and a molecule's landing in its adsorbed state are assumed to have no barrier. An atom joins or leaves a solid, with no barrier, as a bare adatom. On a flat face a lone one usually lies well above the solid, so the last ligand may leave more easily at a real step or island. A metal atom can also do so with one of the face's O, as at a kink, and in a further run with one halogen. Either can give etching, which may or may not be real. Where DFT's layers of a compound film's own elements, or of Al or Zn, gather into islands, atoms also pass straight between those and the solids, which can speed etching as well as growth, though a step's values are a lone adatom's. Other atoms first have to leave theirs.", "simulation": "Our own mean-field rate equations, with 15 sites a nm² and nothing fitted to measurements, ran from the clean face for up to 100 cycles. Residues can go on building up for thousands, so even a growth that isn't marked as still changing may later fall, or stop. By-products never return, one with a metal, Si or B but no C or H leaves no faster than its vapour pressure in that functional allows (where it isn't also a reactant, and the calculated solids and 100 Pa of O2 can make it up; RPBE's is often many powers of ten above the others', and can give false etching), and the face keeps its structure. In a cycle, residues stay on top and block the face, and a solid that their chemical potentials favour is only noted. The precursor was also run by itself, on the steps that all its cycles on this face share, and once more with its metal's carbides, nitrides, oxides and phosphides free to grow and one atomic layer of the film within reach. Any carbon of its own can also become graphite, with no barrier, in a third such run, and in no other. In those three its own O, and its N except on a nitride, are crowded as its other fragments are. No other solid has a surface of its own, so the model can miss the growth of an oxide that ends a real window. The cycles ended sooner only where they repeated exactly, or were very slow to integrate. Any others are marked as still changing if their deposit varied by over 5% plus 0.005 atoms a nm² in the last 30, unless they swing. A swing's mean can depend on the time steps. The metal and each calculated compound of the film's two elements can grow, with no barrier to nucleation or to mixing, though a bare metal atom reaches a compound only through its pure solid, and one atomic layer of the earlier film can react in each cycle, or in the whole of a reactant's run by itself. Many windows rest on that depth. Bare foreign adatoms that are under 1e-20 a site name no solid, unless the face also holds islands of them, or bare carbon chains.", "crowding": "A fragment's binding weakens as in DFT's layers of it, or of one with the same two or more atoms other than H, and steeply beyond the densest, which a small cell can make too sharp for a large ligand. Any other, and NH3, is raised by the layer's spreading pressure times its van der Waals footprint, and if it's volatile by at most its binding. Any attraction in DFT's layers is left out, unless single atoms gather into islands. A gas with a calculated vapour pressure counts as volatile above 1e-4 Pa, a sharp switch that can itself start or stop the growth. Only this cycle's own layers lend their curves, so another cycle on this face may crowd the same fragment differently. A molecule that may lie on top of the layer takes almost no room, so one that evaporates slowly can pile up past a layer. A metal complex's saddle is raised as its reactants are, and any other by the mean of its two sides. There are no hydrogen bonds between unlike species, so NH3 and H2O are hindered too much. In 5678 of our rev-vdW-DF2 calculations of a fragment or a saddle in a layer of another, made after this rule was chosen, the mean rise was 0.52 eV, and 0.80 eV by this rule, whose mean error was 0.50 eV (77% of the rises' mean size). 40% of those layers were of O, CO, Cl or F, and 75% on pure metals. A full layer can jam, since a step's products need their whole size in it, which can give a false lack of growth. Growth can be very sensitive to those sizes: making one residue 7% smaller cut one cycle's a hundredfold, and giving fragments that differ only in H their own sizes, in place of one, moved some onsets by over 200 K, in several functionals alike. The model also assumes that H crowds only H, that bare metal atoms crowd only each other, that a co-reactant's own O, N, halogen, Si, B, Al or Zn species crowd only each other (but for O beside a halide or oxide precursor), and that all the rest crowd each other. In DFT's layers those groups do crowd each other. The assumption stands in for a real layer's defects and for reactions on top of it, so the groups' amounts can add up to more than a real face holds. One further run has a single group."}, "checks_against_measurements": ["This model missed our pass mark against published processes (70% of each outcome right, and temperatures within 50 K, better than guessing their median and 75% in order). So did an earlier version, whose cases guided its changes. It ran at its own doses, on flat faces, and is fitted to no case, but wasn't built blind to any. Growth counted, self-limited or not, at any temperature that the paper tried, unless one foreign solid stayed favoured. The figures are rev-vdW-DF2's. Its new cases are too few for a pass. Of 6 processes that grew the metal, it grew it in 3, but all of those are just old cases with one more dose. In 6 that grew an oxide or a nitride, it grew no metal, but nothing else either. For 7 precursors, its temperatures of decomposition were a mean 219 K from the published ones (42% of the absolute temperature; +162 K with its sign), or 120 K (23%; +40 K) if their carbon can become graphite, against 85 K for guessing their median. Many of the published ones are only upper bounds, and one is disputed. On the old cases, which are no test of the changes, it grew the metal in 19 of the 24 that did (RPBE in 4, and rev-vdW-DF2 in 2 if every adsorbate crowds every other), and wrongly in 3 of the 11 that didn't. It was off by 78 K (16%; +58 K) in 18 lowest reported temperatures of growth, against 47 K for guessing, and by 267 K (50%; +255 K) in 8 of decomposition, or 126 K (24%; +37 K) with graphite, against 86 K. Temperatures outside 50 to 650 °C count as those ends, and without graphite 9 of the 15 precursors didn't decompose below 650 °C. Most of the processes that grew the metal burn the ligands of Ru, Rh or Ir, and none confirms the model's growth from a chloride, or of a silicide or an aluminide.", "The model also missed our pass mark on published processes for Co, Cu, Ni, Pt, W and four nitrides, with no silicide or aluminide among them. They were listed beforehand, but the model was then changed after runs on closely related cycles, and a few weren't calculated. In rev-vdW-DF2 it grew the metal in 13 of 15 that did (7 if every adsorbate crowds every other, and 4 in RPBE), though two of those were only a Cu precursor's own decomposition. The count stayed at 13 until more of nitrogen's steps were added, which made it 14, but that came after these results had been seen, so the gain is no test. It grew the metal in just 2 of 12 more that had been set aside as poorer tests. It grew a conducting nitride in 2 of 10 that did, and only from 450 °C. Of 28 that gave an oxide, another nitride or nothing, it wrongly grew the conductor in 11 (4 with that crowding), and nothing in 14. With O₂ or O₃ as the only co-reactant, all 12 processes of Co, Cu, Ni and W really gave oxides, but it gave the metal in 7. It was off by a mean 122 K (23% of the absolute temperature; +89 K with its sign) in 11 lowest reported temperatures of growth, most of all on the nitrides, against 79 K for guessing their median. In 11 temperatures of decomposition, many only bounds and none on Cu or Ni, it was off by 264 K (51%; +264 K), or 135 K (26%; +84 K) with graphite, against 66 K. Those figures count as 650 °C the 2 that didn't grow below that, and the 7 that didn't decompose (1 with graphite).", "Against the tabulated enthalpies of 26 whole reactions of 12 precursors (halides, carbonyls and RuO₄), for each molecule of precursor, the mean absolute error was 1.57 eV (47% of the mean size) in rev-vdW-DF2, 1.59 (47%) in r²SCAN+rVV10, 1.94 (57%) in optB88-vdW and 1.76 (52%) in RPBE. Every one was too far uphill in every method, so the methods' spread doesn't show this error. VASP repeated three of them in all but RPBE, and was a further 0.05 to 0.36 eV uphill (2% to 13% of the error). In rev-vdW-DF2, 93 differences between them of over 0.3 eV (5.1 on average) were 15% off, and 95% had the right sign. So rev-vdW-DF2 missed our pass mark (0.5 eV and 15%). For 3 that burn two precursors' ligands, the mean absolute error was 5.53 eV (8.9% of the mean size) in rev-vdW-DF2, 4.46 (7.1%) in r²SCAN+rVV10, 5.67 (9.1%) in optB88-vdW and 4.88 (7.8%) in RPBE. So rev-vdW-DF2 missed our pass mark (the same).", "Against 15 barriers of small molecules on Ru, Rh, Ir and NiAl, derived from measurements (three are those of functionals that match molecular beams, one of them RPBE), the mean absolute error was 0.41 eV (46% of the mean size) in rev-vdW-DF2, 0.50 (55%) in r²SCAN+rVV10, 0.35 (39%) in optB88-vdW and 0.16 (18%) in RPBE. On average rev-vdW-DF2 put the 7 from the gas 0.56 eV (77%) too low, the 5 splittings on the surface 0.29 eV (31%) too low and the 3 recombinations 0.28 eV (22%) too high. In rev-vdW-DF2, 29 differences between them of over 0.2 eV (0.87 on average) were 58% off, and 86% had the right sign. So rev-vdW-DF2 missed our pass mark (0.2 eV and 25%, with differences under 50% off and 85% right in sign). RPBE met it. Trends between faces are barely tested. No measured case had a halogen, a precursor or a large ligand, or was on Mo or a silicide.", "Against 9 binding energies of H, O and small molecules on Ru, Rh and Ir, derived from measurements, the mean absolute error was 0.33 eV (29% of the mean size) in rev-vdW-DF2, 0.49 (43%) in r²SCAN+rVV10, 0.33 (29%) in optB88-vdW and 0.29 (25%) in RPBE. In rev-vdW-DF2, all of them were too strong. RPBE's error is mostly that of NH₃ and two alkanes, which it binds too weakly or not at all. In rev-vdW-DF2, 7 differences between them of over 0.2 eV (0.61 on average) were 25% off, and 100% had the right sign. So rev-vdW-DF2 missed our pass mark (0.2 eV and 25%, with differences under 50% off and 85% right in sign). Trends between faces are barely tested. No measured case had a halogen, a precursor or a large ligand, or was on Mo or a compound."], "this_network": {"fragments": 51, "steps": {"with a saddle": 87, "with no saddle on their lowest proposed path": 2, "with an estimated top": 17, "dropped, since a fragment of theirs falls apart by itself": 2, "left out for want of a value": 5}, "layers": 7, "left_out": ["Hf(NH2)(HI)I* → Hf(NH2)I* + HI*", "Hf(NH2)I4* + H* → Hf(NH2)I3* + HI*", "Hf(NH2)I2* + H* → Hf(NH2)I* + HI*", "Hf(NH)I2* → Hf(HI)NI*", "Hf(NH2)I* → Hf(HI)(NH)*"]}, "how_steps_are_given": "Each functional's list is the reaction energy and the barrier (electronic, in eV), and log10 of the rate constant per second at 200, 300 and 400 °C. All are for the bare face, and count from reactants that lie apart, so crowding changes them. A rate is the constant times each reactant's coverage, and a landing's is for one site at its dose's pressure. The bonds and the prefactor are rev-vdW-DF2's, and the prefactor goes with the electronic barrier at 300 °C. The lists of fastest steps rank only scissions, chosen transfers and desorption, and not additions or most other reverse steps, which may be faster.", "cycle": {"simulation": "rev-vdW-DF2's at 575 °C", "outcome": "self-limited growth, off the film's composition", "its last cycle's balance for each Hf atom, to two figures, without traces but with side reactions, which an endless supply of gas can make huge": "HfI4(g) + 84000 NH3(g) → 0.33 Hf3N4(s) + 130000 H2(g) + 42000 N2(g) + 2.9 HI(g) + 1.1 I(g)", "doubt": "For its gases to leave at 575 °C, the model's crowding has to weaken their binding: I's by at least 1.2 eV. On a real face they may stay, or react in another way.", "route": "One closed route along that cycle's net flows, for one unit of Hf3N4. Others run beside it, so its net reaction needn't be the balance. On balance this route takes up no H2.", "net": {"reaction": "3 HfI4(g) + 4 NH3(g) → Hf3N4(s) + 12 HI(g)", "electronic energy, and free energy at 200, 300 and 400 °C with each gas at 1 bar, in eV": {"rev-vdW-DF2": [6.26, 2.2, 1.67, 1.13], "r²SCAN+rVV10": [6.74, 2.68, 2.15, 1.61], "optB88-vdW": [6.53, 2.47, 1.94, 1.4], "RPBE": [8.97, 4.91, 4.38, 3.85]}, "agreement": "The functionals agree on the sign at 300 °C, where they differ by up to 2.71 eV, or 107% of its mean size."}, "doses": [{"dose": "HfI4", "sum": "3 HfI4(g) → 3 HfI4*", "steps": [{"step": "HfI4(g) → HfI4*", "times": "3", "rev-vdW-DF2": [-4.8, 0.0, 3.5, 3.4, 3.4], "r²SCAN+rVV10": [-5.5, 0.0, 3.5, 3.4, 3.4], "optB88-vdW": [-4.97, 0.0, 3.5, 3.4, 3.4], "RPBE": [-2.73, 0.0, 3.5, 3.4, 3.4]}]}, {"dose": "H2", "sum": "3 Hf3N4(s) + 3 HfI4* + 6 H2(g) → 12 HfN(s) + 12 HI(g)", "steps": [{"step": "HfI4* → HfI3* + I*", "times": "3", "rev-vdW-DF2": [0.51, 0.72, 5.1, 6.5, 7.4], "r²SCAN+rVV10": [0.3, 0.59, 6.5, 7.6, 8.4], "optB88-vdW": [0.45, 0.67, 5.7, 7.0, 7.9], "RPBE": [0.16, 0.63, 6.1, 7.3, 8.1], "bonds_at_the_saddle": "Hf–I 4.25 Å", "log10_prefactor": 12.8}, {"step": "H2(g) → H2*", "times": "6", "rev-vdW-DF2": [-0.15, 0.0, 5.8, 5.7, 5.7], "r²SCAN+rVV10": [-0.22, 0.0, 5.8, 5.7, 5.7], "optB88-vdW": [-0.16, 0.0, 5.8, 5.7, 5.7], "RPBE": [0.05, 0.05, 4.2, 4.5, 4.7]}, {"step": "H2* → 2 H*", "times": "6", "rev-vdW-DF2": [-0.57, 0.58, 6.6, 7.4, 8.0], "r²SCAN+rVV10": [-0.92, 0.45, 7.9, 8.6, 9.0], "optB88-vdW": [-0.73, 0.55, 6.9, 7.7, 8.2], "RPBE": [-0.76, 0.58, 6.5, 7.4, 8.0], "bonds_at_the_saddle": "H–H 1.17 Å", "log10_prefactor": 12.5}, {"step": "H* + I* → HI(g)", "times": "12", "note": "No minimum was found for HI*, whose pieces stand for it.", "rev-vdW-DF2": [2.96, 2.96, -15.9, -10.6, -6.8], "r²SCAN+rVV10": [3.54, 3.54, -22.1, -15.7, -11.1], "optB88-vdW": [3.18, 3.18, -18.3, -12.5, -8.5], "RPBE": [2.68, 2.68, -13.0, -8.2, -4.7], "log10_prefactor": 15.4}, {"step": "Hf3N4(s) → 3 HfN(s) + N*", "times": "3", "reaction_energy_eV": {"rev-vdW-DF2": 1.29, "r²SCAN+rVV10": 1.35, "optB88-vdW": 1.24, "RPBE": 0.97}}, {"step": "Hf(NH)I3* → Hf(NH)I2* + I*", "times": "3", "rev-vdW-DF2": [0.54, 0.63, 5.9, 7.1, 7.9], "r²SCAN+rVV10": [0.36, 0.66, 5.7, 6.9, 7.8], "optB88-vdW": [0.49, 0.6, 6.3, 7.4, 8.2], "RPBE": [0.24, 0.57, 6.7, 7.7, 8.5], "bonds_at_the_saddle": "Hf–I 5.18 Å", "log10_prefactor": 12.7}, {"step": "Hf(NH)I2* → HfNI2* + H*", "times": "3", "rev-vdW-DF2": [0.03, 0.95, 3.7, 5.3, 6.4], "r²SCAN+rVV10": [-0.02, 1.0, 3.1, 4.8, 6.0], "optB88-vdW": [-0.08, 0.96, 3.6, 5.2, 6.3], "RPBE": [-0.07, 1.01, 3.0, 4.7, 5.9], "bonds_at_the_saddle": "N–H 1.38 Å", "log10_prefactor": 13.6}, {"step": "HfNI2* → HfNI* + I*", "times": "3", "rev-vdW-DF2": [0.4, 0.73, 5.0, 6.4, 7.3], "r²SCAN+rVV10": [0.23, 0.61, 6.3, 7.4, 8.2], "optB88-vdW": [0.31, 0.66, 5.7, 6.9, 7.8], "RPBE": [0.19, 0.73, 4.9, 6.3, 7.3], "bonds_at_the_saddle": "Hf–I 3.66 Å", "log10_prefactor": 12.8}, {"step": "HfNI* → HfN* + I*", "times": "3", "rev-vdW-DF2": [0.33, 0.46, 7.4, 8.3, 8.9], "r²SCAN+rVV10": [0.35, 0.54, 6.5, 7.6, 8.3], "optB88-vdW": [0.3, 0.44, 7.6, 8.5, 9.0], "RPBE": [0.22, 0.47, 7.3, 8.2, 8.8], "bonds_at_the_saddle": "Hf–I 5.57 Å", "log10_prefactor": 12.3}, {"step": "HfN* → HfN(s), as at a kink, with no saddle by assumption", "times": "3", "reaction_energy_eV": {"rev-vdW-DF2": -3.27, "r²SCAN+rVV10": -3.31, "optB88-vdW": -3.12, "RPBE": -2.89}}, {"step": "HfI3* + NH* → Hf(NH)I3*", "times": "3", "note": "Its lowest proposed path had no saddle. Any further barrier is the height of a pose on that path over the lowest one.", "rev-vdW-DF2": [-2.25, 0.28, 9.9, 10.5, 11.0], "r²SCAN+rVV10": [-2.12, 0.32, 9.5, 10.2, 10.6], "optB88-vdW": [-2.16, 0.28, 9.9, 10.5, 10.9], "RPBE": [-1.93, 0.47, 8.0, 8.9, 9.6], "log10_prefactor": 13.0}, {"step": "NH2* + N* → 2 NH*", "times": "3", "rev-vdW-DF2": [-0.31, 0.41, 10.1, 10.6, 11.0], "r²SCAN+rVV10": [-0.36, 0.4, 10.2, 10.7, 11.0], "optB88-vdW": [-0.39, 0.43, 9.9, 10.5, 10.9], "RPBE": [-0.72, 0.39, 10.3, 10.8, 11.1], "bonds_at_the_saddle": "N–H 1.33 Å, N–H 1.31 Å", "log10_prefactor": 14.2}, {"step": "NH* + H* → NH2*", "times": "3", "rev-vdW-DF2": [-0.66, 1.21, 0.0, 2.2, 3.8], "r²SCAN+rVV10": [-0.42, 1.47, -2.7, 0.0, 1.9], "optB88-vdW": [-0.47, 1.34, -1.4, 1.1, 2.8], "RPBE": [-0.33, 1.38, -1.8, 0.7, 2.5], "bonds_at_the_saddle": "N–H 1.61 Å", "log10_prefactor": 12.9}]}, {"dose": "NH3", "sum": "12 HfN(s) + 4 NH3(g) → 4 Hf3N4(s) + 6 H2(g)", "steps": [{"step": "NH3(g) → NH3*", "times": "4", "rev-vdW-DF2": [-1.07, 0.0, 5.3, 5.2, 5.2], "r²SCAN+rVV10": [-1.17, 0.0, 5.3, 5.2, 5.2], "optB88-vdW": [-1.11, 0.0, 5.3, 5.2, 5.2], "RPBE": [-0.59, 0.0, 5.3, 5.2, 5.2]}, {"step": "NH3* → NH2* + H*", "times": "4", "rev-vdW-DF2": [-0.43, 1.02, 2.7, 4.3, 5.4], "r²SCAN+rVV10": [-0.74, 0.99, 3.0, 4.5, 5.6], "optB88-vdW": [-0.59, 1.06, 2.3, 4.0, 5.2], "RPBE": [-0.46, 1.06, 2.2, 3.9, 5.1], "bonds_at_the_saddle": "N–H 1.46 Å", "log10_prefactor": 13.3}, {"step": "NH2* → NH* + H*", "times": "4", "rev-vdW-DF2": [0.66, 1.87, -4.5, -1.3, 0.9], "r²SCAN+rVV10": [0.42, 1.88, -4.6, -1.5, 0.8], "optB88-vdW": [0.47, 1.81, -3.8, -0.8, 1.4], "RPBE": [0.33, 1.72, -2.9, 0.0, 2.0], "bonds_at_the_saddle": "N–H 1.61 Å", "log10_prefactor": 15.1}, {"step": "NH* → H* + N*", "times": "4", "rev-vdW-DF2": [0.97, 2.07, -8.2, -4.6, -2.1], "r²SCAN+rVV10": [0.78, 2.12, -8.7, -5.0, -2.4], "optB88-vdW": [0.86, 2.08, -8.2, -4.6, -2.1], "RPBE": [1.05, 2.3, -10.6, -6.6, -3.7], "bonds_at_the_saddle": "N–H 1.70 Å", "log10_prefactor": 13.6}, {"step": "3 HfN(s) + N* → Hf3N4(s)", "times": "4", "reaction_energy_eV": {"rev-vdW-DF2": -1.29, "r²SCAN+rVV10": -1.35, "optB88-vdW": -1.24, "RPBE": -0.97}}, {"step": "2 H* → H2*", "times": "6", "rev-vdW-DF2": [0.57, 1.15, 0.9, 3.0, 4.5], "r²SCAN+rVV10": [0.92, 1.37, -1.5, 1.1, 2.9], "optB88-vdW": [0.73, 1.28, -0.5, 1.8, 3.5], "RPBE": [0.76, 1.35, -1.2, 1.3, 3.0], "bonds_at_the_saddle": "H–H 1.17 Å", "log10_prefactor": 13.1}, {"step": "H2* → H2(g)", "times": "6", "rev-vdW-DF2": [0.15, 0.15, 12.4, 12.5, 12.6], "r²SCAN+rVV10": [0.22, 0.22, 11.7, 11.9, 12.1], "optB88-vdW": [0.16, 0.16, 12.3, 12.5, 12.5], "RPBE": [-0.05, 0.0, 13.0, 13.1, 13.1], "log10_prefactor": 13.9}]}]}, "competing_reactions": {"fastest_steps_of_each_reactant_and_ligand": {"HfI4*": [{"step": "HfI4* → HfI3* + I*", "values": "as above"}, {"step": "HfI4* + H* → HfI3* + H* + I*", "note": "No minimum was found for HI*, whose pieces stand for it.", "rev-vdW-DF2": [0.51, 2.67, -14.4, -9.5, -6.1], "r²SCAN+rVV10": [0.3, 2.96, -17.6, -12.1, -8.3], "optB88-vdW": [0.45, 2.74, -15.2, -10.2, -6.6], "RPBE": [0.16, 2.6, -13.7, -8.9, -5.5], "bonds_at_the_saddle": "Hf–I 4.86 Å, I–H 1.79 Å", "log10_prefactor": 13.9}, {"step": "HfI4* → HfI4(g)", "rev-vdW-DF2": [4.8, 4.8, -31.9, -23.2, -17.1], "r²SCAN+rVV10": [5.5, 5.5, -39.3, -29.3, -22.3], "optB88-vdW": [4.97, 4.97, -33.6, -24.6, -18.3], "RPBE": [2.73, 2.73, -9.8, -4.9, -1.5], "log10_prefactor": 19.1}], "H2*": [{"step": "H2* → H2(g)", "values": "as above"}, {"step": "H2* → 2 H*", "values": "as above"}, {"step": "H2* + I* → 2 H* + I*", "note": "Its top isn't a converged saddle, but is held where a learned potential's was. No minimum was found for HI*, whose pieces stand for it.", "rev-vdW-DF2": [-0.57, 1.96, -8.4, -4.9, -2.4], "r²SCAN+rVV10": [-0.92, 2.11, -10.0, -6.2, -3.6], "optB88-vdW": [-0.73, 1.96, -8.4, -4.9, -2.4], "RPBE": [-0.76, 1.94, -8.1, -4.7, -2.3], "log10_prefactor": 12.3}], "NH3*": [{"step": "NH3* + NH* → 2 NH2*", "rev-vdW-DF2": [-1.08, 0.0, 13.0, 13.1, 13.1], "r²SCAN+rVV10": [-1.15, 0.0, 13.0, 13.1, 13.1], "optB88-vdW": [-1.06, 0.0, 13.0, 13.1, 13.1], "RPBE": [-0.8, 0.0, 13.0, 13.1, 13.1], "bonds_at_the_saddle": "N–H 1.41 Å, N–H 1.25 Å", "log10_prefactor": 13.1}, {"step": "NH3* + N* → NH2* + NH*", "rev-vdW-DF2": [-1.4, 0.0, 13.0, 13.1, 13.1], "r²SCAN+rVV10": [-1.51, 0.0, 13.0, 13.1, 13.1], "optB88-vdW": [-1.45, 0.0, 13.0, 13.1, 13.1], "RPBE": [-1.52, 0.0, 13.0, 13.1, 13.1], "bonds_at_the_saddle": "N–H 1.44 Å, N–H 1.26 Å", "log10_prefactor": 13.1}, {"step": "NH3* → NH3(g)", "rev-vdW-DF2": [1.07, 1.07, 4.5, 6.3, 7.5], "r²SCAN+rVV10": [1.17, 1.17, 3.4, 5.4, 6.7], "optB88-vdW": [1.11, 1.11, 4.1, 5.9, 7.2], "RPBE": [0.59, 0.59, 9.6, 10.5, 11.1], "log10_prefactor": 15.7}, {"step": "NH3* → NH2* + H*", "values": "as above"}]}, "the_precursor_alone": {"about": "One dose and purge of the precursor on the clean face at 400 °C, in rev-vdW-DF2's simulation.", "gases_given_off_less_taken_up_per_nm2": {"HfI4(g)": -1.8}, "left_on_each_nm2": {"HfI4*": 1.7, "I*": 0.52, "Hf*": 0.13}, "one_of_its_routes": "HfI4(g) → HfI4*", "steps": [{"step": "HfI4(g) → HfI4*", "values": "as above"}]}, "by_thermodynamics": {"about": "Each reactant's most favourable overall reaction by itself or with the film, whatever its rate, among the calculated solids and this network's gases, by rev-vdW-DF2's free energy at 300 °C.", "HfI4": "none", "H2": "none", "NH3": {"reaction": "3 HfN(s) + NH3(g) → Hf3N4(s) + 3/2 H2(g)", "electronic energy, and free energy at 200, 300 and 400 °C with each gas at 1 bar, in eV": {"rev-vdW-DF2": [-0.07, -0.45, -0.47, -0.5], "r²SCAN+rVV10": [-0.35, -0.73, -0.75, -0.77], "optB88-vdW": [-0.27, -0.65, -0.67, -0.69], "RPBE": [0.44, 0.06, 0.04, 0.02]}, "agreement": "The functionals disagree on the sign at 300 °C, where they differ by up to 0.79 eV, or 164% of its mean size."}}, "decomposition_in_the_gas": {"method": "Single points in Gaussian bases in our DFT code, on PBE0-D3(BJ) structures, for the single steps that a search with the learned potential OrbMol-v2 found likeliest. Saddles have transition-state theory's rates, and bonds that break without one a ceiling, from rejoining at every collision. The rates are for 10 Pa of the vapour in 100 Pa of N2, and are forward ones alone, so less is lost where the products rejoin. Surfaces, chains and routes of several steps aren't counted, and can be far faster. Against 5 measured rates of silanes' and aluminium alkyls' eliminations at high pressure, the rates were off by a mean factor of 18.1 in ωB97M-V, 19.8 in PBE0-D3(BJ) and 86.0 in r²SCAN-D4. As free-energy barriers, in ωB97M-V, 8 differences between them of over 0.2 eV (0.68 on average) were 29% off, and 100% had the right sign. So ωB97M-V missed our pass mark (tenfold, with differences under 50% off and 85% right in sign). No transition metal's rate was checked, nor the slowing at low pressure. These rates aren't in the simulation.", "HfI4": {"fastest_at_400_°C": "HfI4 → HfI3 + I", "log10 of a ceiling on the calculated channels' forward rate per second at 200, 300 and 400 °C": {"ωB97M-V": [-20.1, -14.1, -10.0], "PBE0-D3(BJ)": [-21.8, -15.4, -11.1], "r²SCAN-D4": [-21.5, -15.2, -10.9], "ωB97M(2)": [-22.6, -16.1, -11.7], "CCSD(T)": [-22.4, -15.9, -11.5]}}, "H2": {"fastest_at_400_°C": "H2 → 2 H", "log10 of a ceiling on the calculated channels' forward rate per second at 200, 300 and 400 °C": {"ωB97M-V": [-39.8, -31.6, -25.8], "PBE0-D3(BJ)": [-38.0, -30.1, -24.5], "r²SCAN-D4": [-39.4, -31.3, -25.6], "ωB97M(2)": [-39.8, -31.6, -25.8], "CCSD(T)": [-40.2, -31.9, -26.1]}}, "NH3": {"fastest_at_400_°C": "NH3 → NH2 + H", "log10 of a ceiling on the calculated channels' forward rate per second at 200, 300 and 400 °C": {"ωB97M-V": [-38.2, -29.6, -23.6], "PBE0-D3(BJ)": [-36.8, -28.6, -22.7], "r²SCAN-D4": [-36.3, -28.1, -22.3], "ωB97M(2)": [-38.4, -29.8, -23.8], "CCSD(T)": [-37.9, -29.4, -23.5]}}}}, "simulated_growth": {"about": "Simulated every 25 °C. Growth is the metal's atoms a nm² in the last cycle, and counts from 0.15. It's unlimited, as in chemical vapour deposition, if it's over 30 or if a dose of the precursor by itself still deposits over a quarter as much after 200 to 1,900 s of it, on the shared steps, which lack any traps or routes that this cycle's add. That deposit may then still be changing, by tenfold or more. What one reactant deposits otherwise is named at about that share, and etching is a net loss of the metal. Such rates assume an endless supply of gas. Self-limited growth needn't be saturated, since the cycle may clear the residues that stop a reactant by itself. A window is where growth is self-limited, the metal's share of the deposit is within 9 at.% of the film's, the precursor doesn't go on depositing with its residues, and no foreign solid is named. One is named only if it's favoured at the end of every dose (in unlimited growth, of the precursor's), among the elements and the incomplete set of compounds, nearly all binary, that were calculated. The face also has to hold over one atom a nm² of each of its foreign elements, even if only in whole ligands, so a solid may be favoured within a window too. Of several, the one that gains most for each of its atoms is named, though another may be more stable. Here a deposit with over 7 N for 6 Hf is off the film's composition too, since Hf3N4 would otherwise count as HfN. All four functionals put every checked deposition from a halide, a carbonyl or RuO4 too far uphill, by about half of its enthalpy's mean size, so a lack of growth, or etching, may be false even where they agree.", "doubt": "On a nitride the model has only some of the states through which a real cycle may run, and the metal has to lose its halogens and organic ligands before it joins the film. That can decide the outcome, so a lack of growth may be false. In rev-vdW-DF2 a deposit of another composition grows at 575 to 650 °C, which doesn't count as the film. At 575 °C the solids gain 1.3 N for each Hf.", "rev-vdW-DF2": {"outcomes": {"50 to 550 °C": "no growth of HfN", "575 °C": "self-limited growth, off the film's composition", "600 to 650 °C": "self-limited growth, off the film's composition; a dose converts or removes nearly all of the main solid within reach, so the amounts may depend on that assumed depth"}, "°C": [100, 150, 200, 250, 300, 350, 400], "Hf in a cycle": [0, 0, 0, 0, 0.0085, 0.051, 0.0083], "N in a cycle": [0.023, 0, 0, 0, 0.011, 0.068, 0.011], "Hf from the precursor alone": [0, 0, 0, 0, 0, 0, 0], "at_400_°C_where_the_cycles_give_no_growth": {"left_on_each_nm2": {"I*": 4.9}, "most_limiting_step": "H* + I* → HI(g), in the dose and purge of H2. Its barrier on the bare face is 2.96 eV. Made ten times faster both ways, it raises the growth a few cycles later from 0.0083 to 0.013, the most of 25 tried that pile up no residue. Over the last 20 of 200 more cycles the mean growth is 0.013 with that haste, and 0.0083 without."}}, "r²SCAN+rVV10": {"outcomes": {"50 to 600 °C": "no growth of HfN", "625 °C": "self-limited growth, off the film's composition", "650 °C": "self-limited growth, off the film's composition; a dose converts or removes nearly all of the main solid within reach, so the amounts may depend on that assumed depth"}, "°C": [100, 150, 200, 250, 300, 350, 400], "Hf in a cycle": [0, 0, 0, 0, 0, 0, 0.029], "N in a cycle": [0, 0, 0, 0, 0, 0.0061, 0.039], "Hf from the precursor alone": [0, 0, 0, 0, 0, 0, 0], "at_400_°C_where_the_cycles_give_no_growth": {"left_on_each_nm2": {"HfNI3*": 1.8, "NH*": 1.5, "I*": 0.28, "NH2*": 0.12}, "most_limiting_step": "H* + I* → HI(g), in the dose and purge of H2. Its barrier on the bare face is 3.54 eV. Made ten times faster both ways, it raises the growth a few cycles later from 0.029 to 0.12, the most of 22 tried that pile up no residue. Over the last 20 of 200 more cycles the mean growth is 0.12 with that haste, and 0.029 without."}}, "optB88-vdW": {"outcomes": {"50 to 550 °C": "no growth of HfN", "575 to 600 °C": "no growth of HfN; a dose converts or removes nearly all of the main solid within reach, so the amounts may depend on that assumed depth", "625 to 650 °C": "self-limited growth, off the film's composition; a dose converts or removes nearly all of the main solid within reach, so the amounts may depend on that assumed depth"}, "°C": [100, 150, 200, 250, 300, 350, 400], "Hf in a cycle": [0, 0, 0, 0, 0.007, 0.04, 0.091], "N in a cycle": [0.007, 0, 0, 0, 0.0094, 0.053, 0.12], "Hf from the precursor alone": [0, 0, 0, 0, 0, 0, 0], "at_400_°C_where_the_cycles_give_no_growth": {"left_on_each_nm2": {"I*": 4.5, "HfNI3*": 0.15, "NH*": 0.089}}}, "RPBE": {"outcomes": {"50 to 400 °C": "no growth of HfN", "425 to 450 °C": "self-limited growth, off the film's composition", "475 to 650 °C": "self-limited growth, off the film's composition; a dose converts or removes nearly all of the main solid within reach, so the amounts may depend on that assumed depth"}, "°C": [100, 150, 200, 250, 300, 350, 400], "Hf in a cycle": [0, 0, 0, 0.013, 0.01, 0.022, 0.094], "N in a cycle": [0, 0.018, 0, 0.018, 0.013, 0.029, 0.12], "Hf from the precursor alone": [0, 0, 0, 0, 0, 0, 0], "at_400_°C_where_the_cycles_give_no_growth": {"left_on_each_nm2": {"I*": 4.6, "NH*": 0.51}, "most_limiting_step": "H* + I* → HI(g), in the dose and purge of H2. Its barrier on the bare face is 2.68 eV. Made ten times faster both ways, it raises the growth a few cycles later from 0.094 to 0.51, the most of 19 tried that pile up no residue. Over the last 20 of 200 more cycles the mean growth is 0.51 with that haste, and 0.094 without."}}, "rev-vdW-DF2, if every adsorbate crowds every other": {"50 to 325 °C": "no growth of HfN", "350 to 650 °C": "self-limited growth, off the film's composition"}, "rev-vdW-DF2, if a metal atom can join or leave the film with one halogen, as at a kink": {"50 to 300 °C": "no growth of HfN", "325 to 350 °C": "self-limited growth, off the film's composition", "375 to 550 °C": "no growth of HfN", "575 to 650 °C": "self-limited growth, off the film's composition; a dose converts or removes nearly all of the main solid within reach, so the amounts may depend on that assumed depth"}}, "one_simulated_cycle": {"about": "Cycle 38 of rev-vdW-DF2's simulation at 575 °C, on each nm². Only the largest amounts are given.", "doses": [{"dose": "HfI4", "gases_given_off_less_taken_up": {"I(g)": 0.23, "HfI4(g)": -0.21, "I2(g)": 0.0088, "HfI3(g)": 0.005}, "left_after_its_purge": {"I*": 4.4, "HfI4*": 0.17}, "change_in_solids": {"HfN(s)": 0.15, "Hf3N4(s)": -0.038}}, {"dose": "H2", "gases_given_off_less_taken_up": {"H2(g)": -2.6, "NH3(g)": 1.6, "HI(g)": 0.35}, "left_after_its_purge": {"I*": 4.8}, "change_in_solids": {"HfN(s)": 5.5, "Hf3N4(s)": -1.8}}, {"dose": "NH3", "gases_given_off_less_taken_up": {"H2(g)": 26000, "NH3(g)": -18000, "N2(g)": 8800, "HI(g)": 0.24}, "left_after_its_purge": {"I*": 4.5}, "change_in_solids": {"HfN(s)": -5.6, "Hf3N4(s)": 1.9}}]}, "simulated_window_up_to_400_°C": {"rev-vdW-DF2": "none", "r²SCAN+rVV10": "none", "optB88-vdW": "none", "RPBE": "none", "agreement": "No functional has one.", "rev-vdW-DF2, if every adsorbate crowds every other": "none", "rev-vdW-DF2, if the steps whose tops weren't found have no barrier": "none", "rev-vdW-DF2, if a metal atom can join or leave the film with one halogen, as at a kink": "none"}}